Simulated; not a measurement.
{"formula": "Y10Ge3Bi3", "space_group": "P-62m", "property": "plasma frequency and Fermi velocity", "method": {"name": "r²SCAN", "program": "The DFT code and BoltzTraP2 26.3.1", "known_error": "In our tests on 28 metals, its plasma frequencies missed the measured ones by 13% in the median and were mostly too high, most of all in the magnets Fe and FeSn, at 1.7 and 2.6 times the measured."}, "notes": ["BoltzTraP2 interpolated the bands from 128 irreducible k-points. The sums over the Fermi surface are at 300 K, without spin–orbit coupling. The plasma frequency is Drude's, unscreened. All electrons are taken to have one mean free path λ, which isn't calculated. Correlations that make electrons heavier are left out."], "caution": "The crystal's structure or ground state is in some doubt; see the notes after the results.", "values": {"plasma_frequency_eV": 2.15, "rms_fermi_velocity_1e5_m_per_s": 2.75, "resistivity_times_mean_free_path_1e-16_ohm_m2": 31.0, "lowest_plasma_frequency_eV": 2.1, "highest_plasma_frequency_eV": 2.25, "resistivity_times_mean_free_path_along_best_axis_1e-16_ohm_m2": 28.6, "resistivity_times_mean_free_path_along_worst_axis_1e-16_ohm_m2": 32.3}, "structure": {"cell": {"a": 8.823, "c": 6.444}, "sites": [["Y", "3f", 0.2442, 0, 0], ["Y", "3g", 0.7581, 0, 0.5], ["Y", "4h", "1/3", "2/3", 0.2383], ["Ge", "3f", 0.6135, 0, 0], ["Bi", "3g", 0.3947, 0, 0.5]], "relaxed_in": "r²SCAN", "starting_structure": "a calculated one, made by putting other elements into a structure from the Materials Project or the Crystallography Open Database and relaxing it with the learned potential PET-OMat"}, "ground_state": {"method": "r²SCAN", "program": "dft", "energy_above_hull_meV_per_atom": 51, "magnetic_order": "none", "kind_of_order_is_decided_in_this_method": false}, "notes_on_the_results": {"notes": ["The plasma frequency is 2.10 eV in the ab plane and 2.25 along c, with a root mean square of 2.15. On their own k-mesh, these sums have 0.64 states per eV and atom at the Fermi level.", "The resistivity times λ is 32.3 × 10⁻¹⁶ Ω m² in the ab plane and 28.6 along c, with a harmonic mean of 31.0.", "The remaining notes are on the crystal's structure and ground state.", "The magnetic order is undecided, since the lowest states are too close to rank with confidence."]}, "run_times": {"this_property": ["r²SCAN single point with band energies, 5 runs (16 atoms, 150 k-points): from 12 s (bands at 24 k-points) to 68 s (bands at 320 k-points) on 16 vCPUs, summing to 3.3 min.", "BoltzTraP2, band interpolation and Boltzmann transport, 3 runs (16 atoms, 8 bands): from 3 s (24 irreducible k-points) to 3 s (128 irreducible k-points) on 4 vCPUs (Intel Xeon), summing to 9 s.", "Together these used 54 vCPU-minutes."]}}